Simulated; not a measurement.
{"formula": "KW3Cl9", "space_group": "P-31m", "property": "electronic permittivity and Born charges", "method": {"name": "HSE06 perturbation theory, with the ions held, on the structure from r²SCAN+U (U = 3 eV on W), in its magnetic order and averaged over that order's domains", "program": "dft", "known_error": "In our tests of HSE06 on 15 magnetic insulators, beside four in which it gave no value or didn't finish, the electronic permittivity was typically 6% from the measured one, and no crystal's mean error was much over 10%, except in two compounds of Eu, whose values were 20 and 51% too high, but no tested crystal had a moment on a 4d or 5d metal."}, "notes": ["The indices and the reflectance, at normal incidence, hold well below the gap and above the vibrations, and the polarisability is by Clausius and Mossotti's relation. A single permittivity is a mean over directions, and the single index and the reflectance follow from the mean electronic permittivity. The principal indices are listed lowest first, and the birefringence is their spread.", "Tensors have x along a and y in the plane of a and b, and a Born tensor is that of the atom at its site's listed position, with a row for each direction of the field. An element's sites are numbered in the structure's order.", "The structure's stability wasn't tested in HSE06.", "The values leave out spin–orbit coupling.", "The remaining notes are on the crystal's structure and ground state.", "The gap in r²SCAN+U may be too narrow, but a U on Mo or W can also open a gap in a crystal that is really a metal.", "The magnetic orders were compared without spin–orbit coupling, which is strong on W, and can change which is lowest.", "r²SCAN+U can choose the wrong magnetic order, or give one to a crystal that really has none."], "caution": "Some of these results are doubtful; see the notes after them.", "values": {"electronic_permittivity": 3.78, "refractive_index": 1.94, "principal_refractive_indices": [1.94, 1.94, 1.953], "birefringence": 0.013, "reflectance_below_the_gap": 0.103, "electronic_polarisability_Å3_per_formula_unit": 38.7, "electronic_permittivity_tensor": [[3.76, 0, 0], [0, 3.76, 0], [0, 0, 3.81]], "born_charges_e": [{"site": "K", "mean": 1.54, "tensor": [[1.49, 0, 0], [0, 1.49, 0], [0, 0, 1.65]]}, {"site": "W", "mean": 1.67, "tensor": [[2.18, 0, -0.58], [0, 1.15, 0], [-0.57, 0, 1.67]]}, {"site": "Cl1", "mean": -0.53, "tensor": [[-0.83, 0.38, 0.1], [0.38, -0.39, 0.17], [0.09, 0.16, -0.36]]}, {"site": "Cl2", "mean": -0.54, "tensor": [[-0.41, 0, -0.43], [0, -0.51, 0], [-0.5, 0, -0.7]]}, {"site": "Cl3", "mean": -1.12, "tensor": [[-1.8, 0, 1.09], [0, -0.39, 0], [0.97, 0, -1.16]]}]}, "structure": {"cell": {"a": 9.466, "c": 8.687}, "sites": [["K", "2c", "1/3", "2/3", 0], ["W", "6k", 0.1908, 0, 0.3531], ["Cl", "6j", 0.2091, 0.7909, 0.5], ["Cl", "6k", 0.2091, 0, 0.8229], ["Cl", "6k", 0.4004, 0, 0.191]], "relaxed_in": "r²SCAN+U (U = 3 eV on W)", "starting_structure": "a measured one from the Crystallography Open Database"}, "ground_state": {"method": "r²SCAN+U", "program": "dft", "energy_above_hull_meV_per_atom": 140, "magnetic_order": "antiferromagnetic"}, "notes_on_the_results": {"notes": ["Those differ slightly, which adds to the error of any difference between the runs, and can by itself fail a check.", "The field's first k-mesh was too coarse, so HSE06's response is from a finer one.", "The remaining notes are on the crystal's structure and ground state.", "Its volume ends 6% larger than in the measured structure from which it began, which is beyond the usual error.", "An estimate puts this formula's other structure higher. It rests on a stored DFT result in the DFT code's r²SCAN+U.", "The lowest calculated mixture of competing phases rests on the fitted energy of W, with which that metal's compounds are usually off by 0.1 eV for each of its atoms, and seldom by over 0.3. Alloys and other metal-rich compounds of W are left out in r²SCAN+U, and one of them might lower the mixture.", "In its magnetic order, a distortion shifts atoms by up to 0.09 Å, which is averaged out in the structure that is given.", "A U works against bonds between atoms of Mo or W, and favours moments in their place: in our tests with r²SCAN, it removed the pairs of MoO₂'s measured structure, and took the real La₂Mo₂O₇ from 9 to 67 meV per atom above the hull. Here such atoms have moments and lie near enough to bond, so those moments, the structure and any gap may be false, and the crystal may seem more stable than it is."]}, "run_times": {"this_property": ["HSE06 single point (26 atoms, 8 k-points, spin-polarised): 7.2 min on 16 vCPUs (AMD EPYC).", "HSE06 DFPT permittivity and Born charges with their ground state (26 atoms, 8 k-points, spin-polarised): 51 min on 32 vCPUs (AMD EPYC).", "PBEsol+U single point, 2 runs (26 atoms, spin-polarised): 22 s (16 k-points) and 54 s (64 k-points) on 16 vCPUs (AMD EPYC).", "PBEsol+U single point with band energies, 4 runs (26 atoms, 64 k-points, spin-polarised): from 58 s (bands at 15 k-points) to 2.1 min (bands at 115 k-points) on 16 vCPUs (AMD EPYC), summing to 6.2 min.", "PBEsol+U DFPT permittivity and Born charges with their ground state (26 atoms, 8 k-points, spin-polarised): 2.6 min on 16 vCPUs (AMD EPYC).", "PBEsol+U DFPT permittivity and Born charges with their ground state (26 atoms, 3×3×3 k-mesh, further k-points of its own for the field's response, spin-polarised): 3.3 min on 16 vCPUs (AMD EPYC).", "HSE06 DFPT permittivity and Born charges with their ground state (26 atoms, 36 k-points, further k-points of its own for the field's response, spin-polarised): 64 min on 32 vCPUs (AMD EPYC).", "Together these used 67 vCPU-hours."]}}